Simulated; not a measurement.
{"material": "amorphous SiO₂/largely crystalline HfO₂ with an oxide layer of 50% Al and 50% Y", "family": "dipole layers between amorphous silica and largely crystalline hafnia", "design": {"dopant": "Y", "codopant": "Al", "share": 50}, "added_cations_1e14_per_cm2": {"Al": 3.63, "Y": 3.63}, "method": "Learned potentials made this structure. NEP89 quenched the two films, and PET-MAD relaxed them, and then, with every mass set to 25 u, melted the middle of the stack at 5000 K, held it at 3200 K for 4.5 ps, cooled it to 1400 K in 9 ps and then to 100 K, and relaxed it. r²SCAN at 500 eV (PAW, Γ point, dipole correction) then relaxed it for up to 12 steps, towards 0.12 eV/Å. Atoms tagged 0 stayed where the potentials put them, and those tagged 2 moved as one body. The undoped stacks' and crystalline oxides' values were calculated beforehand in the DFT code, with the same PAW files. A threshold shift is the vacuum step of a blank, which is the same stack with a layer of HfO₂, less this stack's.", "check_against_measurements": "This method missed its check: for six elements, differences between mean shifts were 0.32 V off, where 0.25 was allowed and predicting no change gives 0.44. That supports a large change's direction, and not its size. The other quantities are unchecked. Measured with Al alone, in other stacks: +40 mV for each 10¹⁴/cm² (Suarez-Segovia et al., IEEE Electron Device Letters), and +0.12 V for 0.56 nm of its oxide (Zheng et al., IEEE Transactions on Electron Devices, 2022). Measured with Y alone, in other stacks: −0.14 V for 0.1 nm of its oxide, and −0.22 V for 0.7 nm (Zheng et al., IEEE Transactions on Electron Devices, 2022).", "limits": "There is no silicon channel, gate metal or fixed charge, and the layer was put at the interface by hand. The potentials have no explicit long-range electrostatics. PET-MAD's energies favour large dipoles more than r²SCAN's do, so it probably exaggerates differences between layers. The slab's free faces can set its gap. The melt's height is fixed by an assumed volume for each oxide, which the added thickness mostly repeats.", "note": "This is one small glass. Its step scatters from glass to glass by 0.6 to 1.2 V, depending on the layer, so only the mean of many is a prediction. A state's shares are as the DFT code divides it among the atoms, and another division would give other shares.", "zero_of_the_shifts": "The blank only adds HfO₂ to HfO₂, which should shift nothing, yet its vacuum step lies 0.26 ± 0.05 V from that of the stack with no layer, for an unknown cause. So the zero of these shifts is unsure by about that much, and those from the blank were mostly more negative than the measured ones. This layer's mean shift is negative from the blank and positive from the stack with no layer, so the calculation doesn't show which way it moves a threshold.", "threshold_shift_of_all_cells_V": {"mean": -0.181, "standard_error": 0.07, "cells": 128, "mean_from_the_stack_with_no_layer": 0.084}, "r2SCAN": {"vacuum_step_hafnia_less_silica_eV": -1.717, "slab_gap_eV": 4.03, "highest_filled_state_shares": {"O": 0.95, "Si": 0.01, "Hf": 0.03, "Al": 0.01, "Y": 0.01}, "lowest_empty_state_shares": {"O": 0.39, "Si": 0.0, "Hf": 0.61, "Al": 0.0, "Y": 0.0}, "threshold_shift_V": 0.95, "largest_force_left_eV_per_angstrom": 0.072, "dopants": {"Al": {"effective_coordination_number": 4.45, "oxygen_bond_angstrom": 1.828, "share_of_its_oxygens_on_Si": 0.47, "share_of_its_oxygens_on_Hf": 0.4}, "Y": {"effective_coordination_number": 5.25, "oxygen_bond_angstrom": 2.28, "share_of_its_oxygens_on_Si": 0.47, "share_of_its_oxygens_on_Hf": 0.53}}, "Si_O_Si_bridges": 42, "oxygens_on_one_Si": 12, "O_O_bonds": 0}, "structure_from_the_learned_potentials": {"cell_angstrom": [10.5, 10.5, 29.0], "elements": "O Si Si O O Si Si O O Si O O O O O O Si Si O O O O O Si O O O O O Si O O Si Si Si O O O O O Si O Si O O Si O Si O O O O O O Si Si Si O Si O Si O O O O O Si Si Si O O O O O Hf O O O O O Hf O Hf O Hf O O O O Hf O O O O O Hf O Hf Hf O Hf O O Hf Hf O O O O Hf O O Hf O O Hf Hf O Hf Hf O Hf Hf O O O Hf O O O O Hf O Hf O O Hf Hf O O O O O O Al Y Y O O Al Y Al O O O Y O O O O O Al O O", "tags": "10001001011011011111001100001111101001110010110010011001110010110010011122221221212122121122222112222121121211221221121211111121211221122211111111111111111111111111", "positions_angstrom": [[2.126, 2.611, 11.136], [0.858, 0.258, 6.869], [0.683, 7.931, 6.522], [0.767, 7.976, 8.152], [9.636, 3.674, 13.32], [5.648, 7.048, 6.776], [1.409, 3.101, 6.935], [3.546, 4.519, 15.906], [6.904, 7.275, 5.724], [4.839, 1.145, 10.421], [10.14, 9.427, 10.177], [8.52, 2.298, 8.397], [6.996, 3.147, 13.468], [4.52, 1.864, 11.858], [2.857, 6.079, 8.241], [3.039, 2.791, 13.718], [2.7, 6.65, 12.571], [8.232, 3.579, 12.482], [6.908, 7.299, 11.334], [2.11, 8.819, 10.189], [10.346, 3.455, 6.676], [1.143, 9.414, 5.988], [2.402, 0.414, 12.633], [9.711, 8.796, 11.606], [4.306, 6.373, 6.12], [8.108, 4.556, 7.176], [7.948, 8.412, 7.808], [8.141, 2.042, 5.924], [8.294, 9.528, 11.852], [7.558, 2.537, 9.732], [8.362, 9.5, 17.6], [2.2, 6.152, 11.082], [3.557, 8.691, 10.816], [8.178, 8.204, 6.188], [6.878, 8.916, 11.4], [1.36, 10.481, 8.392], [1.685, 6.778, 5.994], [3.892, 1.86, 9.312], [6.594, 9.33, 9.841], [3.946, 5.796, 13.127], [8.206, 0.493, 6.478], [6.148, 6.028, 7.924], [10.002, 4.54, 14.689], [6.993, 0.261, 7.572], [0.964, 4.147, 15.267], [5.895, 9.32, 14.285], [1.627, 2.932, 8.522], [8.802, 3.104, 7.001], [9.514, 7.176, 11.438], [5.395, 8.51, 7.506], [6.852, 3.969, 9.427], [8.764, 4.212, 15.686], [4.209, 7.315, 10.137], [9.749, 0.4, 6.992], [2.838, 5.842, 6.647], [2.778, 2.99, 9.688], [8.187, 6.361, 11.044], [7.912, 5.09, 11.987], [6.639, 9.308, 8.241], [1.596, 1.596, 6.302], [2.93, 1.881, 12.362], [2.412, 4.269, 6.362], [4.333, 10.085, 10.537], [6.384, 1.44, 10.024], [9.667, 7.594, 5.998], [8.064, 9.692, 5.483], [3.236, 5.993, 9.816], [0.899, 9.18, 9.243], [7.376, 5.182, 8.493], [8.354, 6.009, 9.468], [1.529, 6.613, 13.659], [3.61, 4.397, 9.879], [4.684, 6.416, 21.706], [4.354, 8.165, 23.517], [3.206, 9.916, 23.091], [7.163, 4.666, 23.471], [0.891, 6.782, 17.615], [9.607, 8.169, 23.514], [7.206, 9.919, 21.511], [6.488, 4.662, 19.669], [0.542, 1.166, 21.984], [8.609, 6.505, 17.809], [5.799, 4.665, 21.992], [5.972, 8.102, 19.826], [3.209, 2.915, 23.088], [1.911, 4.671, 23.467], [0.753, 9.798, 17.691], [7.212, 6.41, 21.509], [6.14, 4.594, 15.729], [7.294, 9.855, 19.341], [4.682, 2.916, 21.698], [4.68, 9.919, 21.706], [9.933, 6.419, 21.701], [1.91, 1.166, 23.457], [9.606, 4.671, 23.517], [2.049, 9.974, 19.389], [0.685, 8.194, 19.816], [8.462, 6.416, 23.094], [5.797, 1.168, 21.996], [9.604, 1.162, 23.512], [8.46, 2.917, 23.099], [9.116, 3.17, 18.398], [1.956, 2.92, 21.505], [2.41, 2.516, 15.705], [4.928, 4.595, 17.434], [7.212, 2.916, 21.513], [0.731, 1.19, 19.801], [9.932, 2.92, 21.709], [8.553, 0.948, 19.378], [9.999, 1.468, 17.999], [9.926, 9.916, 21.696], [7.165, 8.166, 23.463], [2.133, 2.85, 19.411], [1.956, 9.913, 21.504], [1.961, 6.416, 21.504], [7.447, 2.778, 19.39], [7.251, 6.566, 19.322], [4.351, 1.17, 23.517], [9.85, 8.126, 18.1], [3.208, 6.415, 23.092], [3.28, 1.109, 19.706], [4.672, 1.232, 18.171], [4.576, 8.179, 18.022], [6.054, 1.194, 19.852], [3.931, 3.299, 18.684], [2.124, 0.559, 15.358], [0.547, 4.67, 21.99], [3.292, 10.176, 17.726], [1.913, 8.168, 23.461], [6.453, 7.909, 14.878], [6.98, 10.441, 14.955], [8.46, 9.915, 23.093], [7.163, 1.17, 23.472], [1.968, 6.51, 19.319], [3.218, 8.249, 19.505], [4.353, 4.662, 23.512], [0.546, 8.17, 21.986], [5.795, 8.167, 21.992], [8.536, 8.19, 19.704], [4.238, 2.053, 16.355], [6.352, 2.683, 17.692], [1.365, 2.387, 17.547], [3.28, 7.995, 16.573], [1.588, 8.692, 14.976], [0.121, 7.866, 14.269], [2.152, 6.233, 15.835], [4.862, 4.131, 13.951], [1.202, 4.66, 19.808], [5.914, 9.371, 12.605], [2.696, 9.808, 13.944], [7.407, 2.566, 15.65], [2.163, 9.574, 16.441], [9.79, 6.19, 14.603], [8.385, 2.658, 11.138], [5.956, 6.556, 17.664], [7.711, 6.375, 15.781], [3.544, 5.943, 18.244], [4.35, 9.689, 14.584], [5.758, 9.918, 17.968], [9.076, 1.114, 16.217], [3.209, 8.272, 12.397], [8.435, 9.944, 15.869], [0.109, 8.954, 12.892], [9.415, 8.495, 15.547]]}, "structure_after_r2SCAN": {"cell_angstrom": [10.5, 10.5, 29.0], "elements": "O Si Si O O Si Si O O Si O O O O O O Si Si O O O O O Si O O O O O Si O O Si Si Si O O O O O Si O Si O O Si O Si O O O O O O Si Si Si O Si O Si O O O O O Si Si Si O O O O O Hf O O O O O Hf O Hf O Hf O O O O Hf O O O O O Hf O Hf Hf O Hf O O Hf Hf O O O O Hf O O Hf O O Hf Hf O Hf Hf O Hf Hf O O O Hf O O O O Hf O Hf O O Hf Hf O O O O O O Al Y Y O O Al Y Al O O O Y O O O O O Al O O", "tags": "10001001011011011111001100001111101001110010110010011001110010110010011122221221212122121122222112222121121211221221121211111121211221122211111111111111111111111111", "positions_angstrom": [[2.16, 2.57, 11.082], [0.858, 0.258, 6.869], [0.683, 7.931, 6.522], [0.767, 7.976, 8.152], [9.738, 3.573, 13.212], [5.648, 7.048, 6.776], [1.409, 3.101, 6.935], [3.645, 4.368, 15.778], [6.904, 7.275, 5.724], [4.864, 1.106, 10.35], [10.128, 9.425, 10.161], [8.52, 2.298, 8.397], [7.08, 3.035, 13.359], [4.552, 1.818, 11.79], [2.857, 6.079, 8.241], [3.079, 2.721, 13.624], [2.782, 6.584, 12.515], [8.318, 3.513, 12.41], [6.948, 7.245, 11.327], [2.103, 8.789, 10.192], [10.346, 3.455, 6.676], [1.143, 9.414, 5.988], [2.459, 0.333, 12.523], [9.75, 8.753, 11.585], [4.306, 6.373, 6.12], [8.108, 4.556, 7.176], [7.948, 8.412, 7.808], [8.141, 2.042, 5.924], [8.329, 9.448, 11.889], [7.561, 2.531, 9.706], [8.51, 9.401, 17.464], [2.246, 6.099, 11.042], [3.574, 8.662, 10.761], [8.178, 8.204, 6.188], [6.92, 8.863, 11.385], [1.36, 10.481, 8.392], [1.685, 6.778, 5.994], [3.917, 1.832, 9.248], [6.64, 9.308, 9.842], [4.036, 5.735, 13.05], [8.206, 0.493, 6.478], [6.148, 6.028, 7.924], [10.089, 4.427, 14.592], [6.993, 0.261, 7.572], [1.045, 4.028, 15.173], [5.948, 9.248, 14.224], [1.627, 2.932, 8.522], [8.802, 3.104, 7.001], [9.565, 7.135, 11.402], [5.395, 8.51, 7.506], [6.852, 3.969, 9.427], [8.84, 4.08, 15.563], [4.24, 7.289, 10.099], [9.749, 0.4, 6.992], [2.838, 5.842, 6.647], [2.813, 2.964, 9.642], [8.235, 6.318, 11.029], [7.986, 5.043, 11.973], [6.639, 9.308, 8.241], [1.596, 1.596, 6.302], [2.961, 1.811, 12.282], [2.412, 4.269, 6.362], [4.357, 10.047, 10.449], [6.405, 1.421, 9.984], [9.667, 7.594, 5.998], [8.064, 9.692, 5.483], [3.283, 5.957, 9.786], [0.899, 9.18, 9.243], [7.376, 5.182, 8.493], [8.38, 5.989, 9.449], [1.598, 6.506, 13.579], [3.664, 4.362, 9.826], [4.833, 6.246, 21.54], [4.503, 7.996, 23.351], [3.354, 9.746, 22.925], [7.312, 4.496, 23.305], [1.003, 6.62, 17.466], [9.756, 7.999, 23.348], [7.355, 9.75, 21.346], [6.614, 4.499, 19.508], [0.691, 0.996, 21.819], [8.715, 6.37, 17.625], [5.948, 4.495, 21.827], [6.101, 7.937, 19.663], [3.358, 2.746, 22.923], [2.06, 4.502, 23.301], [0.887, 9.637, 17.538], [7.36, 6.24, 21.344], [6.222, 4.451, 15.58], [7.417, 9.698, 19.185], [4.831, 2.746, 21.532], [4.829, 9.749, 21.541], [10.082, 6.25, 21.536], [2.058, 0.996, 23.291], [9.755, 4.502, 23.352], [2.182, 9.808, 19.232], [0.81, 8.032, 19.657], [8.611, 6.246, 22.928], [5.946, 0.998, 21.83], [9.753, 0.992, 23.347], [8.609, 2.747, 22.934], [9.24, 3.001, 18.238], [2.105, 2.75, 21.339], [2.499, 2.391, 15.598], [5.042, 4.425, 17.287], [7.361, 2.747, 21.347], [0.859, 1.019, 19.642], [10.081, 2.75, 21.543], [8.677, 0.794, 19.247], [10.108, 1.288, 17.852], [10.075, 9.746, 21.53], [7.314, 7.996, 23.297], [2.25, 2.684, 19.257], [2.105, 9.743, 21.338], [2.11, 6.246, 21.339], [7.575, 2.615, 19.226], [7.376, 6.405, 19.147], [4.5, 1.001, 23.351], [9.972, 7.973, 17.933], [3.357, 6.245, 22.926], [3.407, 0.948, 19.556], [4.791, 1.078, 18.018], [4.701, 8.02, 17.866], [6.185, 1.029, 19.69], [4.045, 3.135, 18.54], [2.213, 0.453, 15.233], [0.696, 4.5, 21.824], [3.42, 10.035, 17.573], [2.062, 7.998, 23.296], [6.513, 7.83, 14.785], [7.061, 10.35, 14.866], [8.609, 9.746, 22.927], [7.311, 1.0, 23.306], [2.088, 6.348, 19.159], [3.343, 8.088, 19.342], [4.502, 4.492, 23.346], [0.695, 8.0, 21.82], [5.943, 7.998, 21.827], [8.662, 8.027, 19.536], [4.344, 1.932, 16.222], [6.476, 2.517, 17.537], [1.455, 2.236, 17.414], [3.383, 7.838, 16.45], [1.699, 8.584, 14.851], [0.221, 7.75, 14.172], [2.269, 6.075, 15.708], [4.949, 4.014, 13.809], [1.329, 4.495, 19.655], [5.925, 9.332, 12.549], [2.772, 9.697, 13.806], [7.509, 2.404, 15.505], [2.301, 9.445, 16.292], [9.869, 6.069, 14.492], [8.456, 2.622, 11.058], [6.077, 6.394, 17.501], [7.776, 6.238, 15.626], [3.665, 5.772, 18.104], [4.406, 9.618, 14.525], [5.885, 9.754, 17.812], [9.208, 0.976, 16.048], [3.258, 8.222, 12.354], [8.544, 9.82, 15.727], [0.198, 8.888, 12.832], [9.512, 8.364, 15.432]]}, "run_times": ["melt and quench of 2 cells with the learned potential PET-MAD, 64 runs (164 atoms): 1,967 to 5,320 s each on 4 vCPUs (AMD EPYC, Intel Xeon).", "r²SCAN relaxation, 128 runs (164 atoms): 101 to 835 s each on 16 vCPUs (AMD EPYC, Intel Xeon).", "HSE06 single point, 4 runs (164 atoms): 487 to 615 s each on 16 vCPUs (AMD EPYC)."]}